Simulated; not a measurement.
{"formula": "Hf3Ni", "space_group": "Cmcm", "property": "electric field gradients and quadrupole couplings", "method": {"name": "r²SCAN", "program": "our DFT code", "known_error": "In our tests on 74 crystals, 83 quadrupole couplings of various elements lay typically 10% from the measured ones, and within 25% four times in five, though small ones can be far off."}, "notes": ["The gradients are for atoms at rest. Vzz is the tensor's principal value of largest size. A coupling is the size of eQVzz/h, for the isotope's tabulated quadrupole moment Q (Stone, IAEA, INDC(NDS)-0833, 2021). A site's number counts its element's sites in the structure's order.", "Spin–orbit coupling is left out, which can move the gradients at and beside Hf. In our tests it moved some heavy elements' by next to nothing, and Bi's in Bi₂Se₃ by over half.", "The gradient at Ni is less sure than the known error says. In our repeats of gradients over 0.3 × 10²¹ V/m² that passed our other checks, our DFT code's and VASP's sizes differed by over a quarter at 17 of 48 sites of Ni and 12 of 44 of Ir, against 4% of all others."], "caution": "Some of these results are doubtful; see the notes after them.", "structure": {"cell": {"a": 3.198, "b": 10.781, "c": 8.895}, "sites": [["Hf", "4c", 0, 0.075, 0.25], ["Hf", "8f", 0, 0.3672, 0.0542], ["Ni", "4c", 0, 0.7703, 0.25]], "relaxed_in": "r²SCAN", "starting_structure": "a calculated one from the Alexandria database"}, "values": {"sites": {"Hf1": {"Vzz_1e21_V_per_m2": -3.48, "asymmetry": 0.95, "Vzz_axis": "along a", "isotope": "177Hf", "quadrupole_coupling_size_MHz": 284, "highest_NQR_line_MHz": 54.8}, "Hf2": {"Vzz_1e21_V_per_m2": 5.43, "asymmetry": 0.89, "Vzz_axis": "along a", "isotope": "177Hf", "quadrupole_coupling_size_MHz": 442, "highest_NQR_line_MHz": 86.6}, "Ni": {"Vzz_1e21_V_per_m2": 6.33, "asymmetry": 0.19, "isotope": "61Ni", "quadrupole_coupling_size_MHz": 24.8, "highest_NQR_line_MHz": 12.5}}}, "ground_state": {"method": "r²SCAN", "program": "our DFT code", "energy_above_hull_meV_per_atom": 15, "magnetic_order": "none"}, "notes_on_the_results": {"notes": ["At Ni, a coarser mesh of k-points may change the gradient by up to a quarter, or by 0.04 × 10²¹ V/m² where it is small.", "Where the asymmetry is near 1, Vzz's sign and axis say little."]}, "run_times": {"this_property": ["Our DFT code, r²SCAN single point with electric field gradients, 2 runs (8 atoms): 24 s (1,280 k-points) and 43 s (2,880 k-points) on 16 vCPUs (AMD EPYC)."]}}